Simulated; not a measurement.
{"formula": "Fe2(SeO3)3", "space_group": "P6_3/m", "property": "orbital make-up of the electronic states", "method": {"name": "r²SCAN+U (U = 2.5 eV on Fe), with Löwdin's projections of the states", "program": "our DFT code", "known_error": "In our tests on eleven compounds of Cr to Ni, VASP's U, which acts on other orbitals than our DFT code's, gave the d states 1 to 9 points more of the valence edge, in one made the lowest empty state another band's, and moved the d states' centre up by up to 0.4 eV and the anion's p down by up to 0.6 in the five where those were compared, while another choice of orbitals often changes a share by 10 to 60% of itself."}, "notes": ["Our DFT code projects the states on free atoms' orbitals, made orthogonal by Löwdin's method, and our own script averages over energy, so counts and shares are approximate.", "A shell's centre is the mean energy of the middle 80% of its filled states, over all its element's atoms, and its marks are the means around their 10% and 90% points. Its count includes its share of the bonds, so a formally empty shell has one too.", "What a shell has below the lowest energy that is counted, as in the 2s bands of N, O and F, is left out, so its count can be short.", "Energies are from the valence-band top, and states are counted down to −12 eV. A shell may have gaps between its marks, so its centre is a mean and needn't be a level. Weight in a distant band can pull a mark far out, and the centre too.", "The U lowers the filled states of the shell that it acts on and raises the empty ones, so these figures depend on its size.", "The shares of the highest filled and the lowest empty state are means over any states that are degenerate with them. Those within 0.3 eV can differ, since a flatter band nearby can outweigh that state.", "The rest of the states lies in shells that aren't named, such as most elements' outer s, or in no orbital, as between the atoms. Most metals' empty p shells aren't projected on, so their neighbours' counts and shares take in part of that weight.", "These states are calculated without spin–orbit coupling, which would split Se 4p.", "The remaining notes are on the crystal's structure and ground state.", "In our tests on oxides, the gap in r²SCAN with a U missed measured ones by 0.5 eV on average, and was about as often too wide as too narrow.", "r²SCAN+U can choose the wrong magnetic order, or give one to a crystal that really has none."], "values": {"filled_shells": {"Fe 3d": {"electrons_per_atom": 5.6, "centre_eV": -5.62, "lower_mark_eV": -7.2, "upper_mark_eV": -1.7}, "Se 4p": {"electrons_per_atom": 2.1, "centre_eV": -4.75, "lower_mark_eV": -7.0, "upper_mark_eV": -1.2}, "O 2p": {"electrons_per_atom": 5.0, "centre_eV": -2.71, "lower_mark_eV": -6.9, "upper_mark_eV": -0.6}}, "shares_within_0.3_eV_of_the_valence_band_top_percent": {"O 2p": 72, "Fe 3d": 11, "Se 4p": 8, "the rest": 9}, "shares_within_0.3_eV_of_the_conduction_band_bottom_percent": {"Fe 3d": 88, "O 2p": 8, "Se 4p": 2, "the rest": 2}, "shares_of_the_highest_filled_state_percent": {"O 2p": 74, "Fe 3d": 9, "Se 4p": 8, "the rest": 10}, "shares_of_the_lowest_empty_state_percent": {"Fe 3d": 89, "O 2p": 5, "Se 4p": 3, "the rest": 3}}, "structure": {"cell": {"a": 7.942, "c": 7.371}, "sites": [["Fe", "4f", "1/3", "2/3", 0.0467], ["Se", "6h", 0.3056, 0.0331, 0.25], ["O", "6h", 0.1203, 0.5221, 0.25], ["O", "12i", 0.1781, 0.7599, 0.5706]], "relaxed_in": "r²SCAN+U (U = 2.5 eV on Fe)", "starting_structure": "a measured one from the Crystallography Open Database"}, "ground_state": {"method": "r²SCAN+U", "program": "our DFT code", "energy_above_hull_meV_per_atom": 0, "magnetic_order": "antiferromagnetic"}, "run_times": {"this_property": ["Our DFT code, r²SCAN+U single point with density of states (28 atoms, 4×4×4 k-mesh, 8×8×8 k-mesh for the density of states, spin-polarised): 81 s on 16 vCPUs (AMD EPYC)."]}}